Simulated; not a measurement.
{"formula": "K2H2Se", "space_group": "C2/c", "property": "effective masses", "method": {"name": "r²SCAN without spin–orbit coupling or phonons, as the bare bands' conductivity masses, averaged over each edge's carriers at 300 K", "program": "The DFT code and BoltzTraP2 26.3.1", "known_error": "We have no test on bands as narrow as its holes', whose masses depend strongly on the functional, and whose real carriers often hop as small polarons, while in our tests the electrons' masses of 12 semiconductors were 8% off HSE06's."}, "notes": ["A carrier's mass is the harmonic mean over directions.", "The distance to the next band is the least at one k-point, among the states within 0.1 eV of the edge.", "Coordinates of k are in the reciprocal axes of the conventional cell.", "The remaining notes are on the crystal's structure and ground state.", "The gap in r²SCAN is typically 20 to 30% too narrow, by our tests."], "values": {"electron_mass_mₑ": 1.1, "electron_masses_by_direction_mₑ": {"along b": 0.85, "at 16° from the normal to the ab plane": 0.97, "at 16° from a": 1.7}, "electron_density_of_states_mass_mₑ": 3.2, "effective_density_of_conduction_states_at_300_K_per_cm3": 1.5e+20, "conduction_bottom_at": "zone-boundary point k = (1, 0, 0)", "distance_to_the_next_conduction_band_eV": 0.17, "hole_mass_mₑ": 8.7, "hole_masses_by_direction_mₑ": {"normal to the bc plane": 7.5, "along b": 7.7, "along c": 12}, "hole_density_of_states_mass_mₑ": 14, "effective_density_of_valence_states_at_300_K_per_cm3": 1.3e+21, "valence_top_at": "near k = (0.79, 0.24, −0.25)", "distance_to_the_next_valence_band_eV": 0.0}, "structure": {"cell": {"a": 9.573, "b": 5.412, "c": 9.428, "beta": 110.88}, "sites": [["K", "8f", 0.1267, 0.2337, 0.127], ["H", "8f", 0.2216, 0.2986, 0.4805], ["Se", "4e", 0, 0.7276, 0.25]], "relaxed_in": "r²SCAN", "starting_structure": "a calculated one from the Alexandria database"}, "ground_state": {"method": "r²SCAN", "program": "dft", "energy_above_hull_meV_per_atom": 0, "magnetic_order": "none"}, "run_times": {"this_property": ["r²SCAN single point with band energies, 3 runs (10 atoms, 50 k-points): from 5 s (bands at 1 k-point) to 9 s (bands at 69 k-points) on 4 vCPUs, summing to 22 s.", "r²SCAN single point with band energies, 4 runs (10 atoms, 50 k-points): from 8 s (bands at 262 k-points) to 11 s (bands at 309 k-points) on 16 vCPUs (AMD EPYC), summing to 38 s.", "BoltzTraP2, band interpolation and Boltzmann transport (10 atoms, 8 bands, 629 irreducible k-points): 31 s on 4 vCPUs (Intel Xeon).", "Together these used 14 vCPU-minutes."]}}